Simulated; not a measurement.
{"formula": "Ba(SCN)2", "space_group": "C2/c", "property": "phonon spectrum", "method": {"name": "harmonic phonons by finite displacements in r²SCAN", "program": "The DFT code for the forces and phonopy 4.13 for the interpolation, with our own scripts for the force constants and sums", "known_error": "In our tests of r²SCAN on insulators without moments, the highest optical frequency at Γ, without any longitudinal shift, was typically 1.3% from the measured one (91 crystals) and the entropy at 298 K 1.2% (62), with nine in ten within about 6 and 4%, but one soft polar mode was 30% too low."}, "notes": ["The force constants are from frozen waves at 6 distinct wavevectors, on a superlattice that is at least 12 Å across.", "The LO–TO splitting is from Born charges and ε∞ found by perturbation theory with r²SCAN.", "The optical frequencies at Γ are without the shift of the longitudinal modes.", "The sums over the modes are given whether or not the crystal survives to each temperature, and leave out anharmonicity and thermal expansion.", "An instability between the calculated wavevectors could be missed, as could a weak one to a uniform strain.", "The Debye temperature is that of a Debye spectrum with the same mean frequency, and can lie far from the usual one, which rests on the sound waves.", "The dispersion's lines are in the reciprocal axes of the conventional cell, and run from Γ up to the wave that doubles the primitive cell. A point with * is interpolated, which is least sure for the lowest branches, and can make a real mode imaginary. At ζ = 0 the longitudinal modes have their shift for that direction.", "Wavevectors q are in the reciprocal axes of the conventional cell.", "The remaining notes are on the crystal's structure and ground state.", "The gap in r²SCAN is typically 20 to 30% too narrow, by our tests."], "structure": {"cell": {"a": 10.443, "b": 6.86, "c": 8.541, "beta": 89.56}, "sites": [["Ba", "4e", 0, 0.1036, 0.25], ["C", "8f", 0.1204, 0.356, 0.6073], ["N", "8f", 0.0626, 0.2223, 0.5578], ["S", "8f", 0.2011, 0.4617, 0.1777]], "relaxed_in": "r²SCAN", "starting_structure": "a calculated one from the Materials Project"}, "values": {"has_imaginary_modes": false, "highest_frequency_cm-1": 2130, "optical_frequencies_at_gamma_cm-1": [27, 33, 43, 53, 59, 61, 86, 106, 108, 108, 114, 124, 130, 135, 142, 157, 159, 168, 176, 177, 182, 194, 225, 485, 488, 490, 497, 499, 499, 500, 500, 806, 806, 807, 808, 2085, 2088, 2094, 2098], "highest_longitudinal_frequency_at_gamma_cm-1": 2130, "frequencies_at_zone_boundary_cm-1": {"q = (0, 0, 1/2)": [25, 25, 35, 35, 42, 42, 55, 55, 78, 78, 95, 95, 114, 114, 132, 132, 136, 136, 158, 158, 173, 173, 183, 183, 225, 225, 486, 486, 495, 495, 500, 500, 502, 502, 806, 806, 808, 808, 2086, 2086, 2101, 2101], "q = (1, 0, 0)": [28, 32, 44, 50, 54, 57, 74, 78, 90, 90, 99, 112, 114, 119, 129, 130, 132, 150, 153, 153, 161, 163, 183, 189, 192, 219, 483, 490, 493, 495, 495, 499, 500, 502, 806, 806, 807, 808, 2092, 2095, 2097, 2104], "q = (1/2, 1/2, 1/2)": [32, 41, 43, 45, 47, 53, 60, 63, 84, 87, 97, 104, 116, 119, 127, 133, 139, 143, 152, 159, 164, 174, 184, 186, 207, 207, 485, 491, 491, 495, 497, 497, 501, 501, 806, 806, 807, 808, 2087, 2093, 2097, 2118], "q = (1/2, 1/2, 0)": [34, 35, 36, 45, 45, 51, 54, 81, 86, 89, 95, 104, 108, 110, 124, 139, 141, 141, 157, 160, 166, 174, 182, 185, 194, 222, 486, 486, 495, 495, 496, 497, 500, 504, 806, 807, 807, 808, 2087, 2090, 2094, 2125], "q = (1, 0, 1/2)": [38, 38, 48, 48, 65, 65, 71, 71, 83, 83, 110, 110, 117, 117, 122, 122, 143, 143, 152, 152, 161, 161, 187, 187, 208, 208, 487, 487, 494, 494, 497, 497, 501, 501, 806, 806, 808, 808, 2094, 2094, 2099, 2099]}, "dispersion_cm-1": {"(ζ, 0, 0)": {"ζ = 0": [0, 0, 0, 28, 33, 43, 53, 59, 61, 86, 108, 108, 114, 124, 130, 135, 140, 142, 157, 159, 176, 177, 179, 183, 194, 225, 486, 488, 490, 497, 499, 499, 500, 500, 806, 807, 807, 807, 2085, 2088, 2098, 2110], "ζ = 1/2*": [21, 30, 41, 43, 52, 55, 59, 63, 68, 81, 104, 113, 113, 121, 130, 132, 137, 146, 154, 156, 170, 172, 181, 185, 193, 222, 485, 487, 492, 496, 497, 500, 500, 501, 806, 806, 807, 808, 2089, 2089, 2098, 2108], "ζ = 1": [28, 32, 44, 50, 54, 57, 74, 78, 90, 90, 99, 112, 114, 119, 129, 130, 132, 150, 153, 153, 161, 163, 183, 189, 192, 219, 483, 490, 493, 495, 495, 499, 500, 502, 806, 806, 807, 808, 2092, 2095, 2097, 2104]}, "(0, ζ, 0)": {"ζ = 0": [0, 0, 0, 27, 33, 43, 53, 59, 61, 86, 106, 108, 108, 114, 124, 130, 142, 157, 159, 166, 168, 177, 182, 183, 194, 234, 485, 488, 491, 497, 499, 499, 500, 501, 806, 807, 807, 807, 2085, 2088, 2094, 2130], "ζ = 1/2*": [32, 37, 38, 48, 54, 58, 64, 69, 81, 84, 97, 100, 109, 118, 125, 130, 139, 145, 157, 163, 168, 170, 181, 186, 195, 223, 484, 491, 491, 496, 496, 497, 500, 504, 806, 807, 807, 808, 2087, 2088, 2098, 2124], "ζ = 1": [28, 32, 44, 50, 54, 57, 74, 78, 90, 90, 99, 112, 114, 119, 129, 130, 132, 150, 153, 153, 161, 163, 183, 189, 192, 219, 483, 490, 493, 495, 495, 499, 500, 502, 806, 806, 807, 808, 2092, 2095, 2097, 2104]}, "(0, 0, ζ)": {"ζ = 0": [0, 0, 0, 33, 34, 43, 53, 59, 61, 86, 107, 108, 108, 114, 129, 130, 135, 142, 157, 159, 168, 176, 177, 194, 221, 225, 486, 488, 490, 499, 499, 500, 500, 501, 806, 807, 807, 807, 2085, 2088, 2098, 2104], "ζ = 1/4*": [14, 19, 30, 32, 39, 49, 50, 58, 59, 88, 98, 103, 113, 114, 129, 132, 135, 140, 157, 159, 170, 175, 178, 190, 223, 226, 486, 487, 492, 498, 499, 500, 501, 502, 806, 806, 807, 808, 2086, 2087, 2099, 2103], "ζ = 1/2": [25, 25, 35, 35, 42, 42, 55, 55, 78, 78, 95, 95, 114, 114, 132, 132, 136, 136, 158, 158, 173, 173, 183, 183, 225, 225, 486, 486, 495, 495, 500, 500, 502, 502, 806, 806, 808, 808, 2086, 2086, 2101, 2101]}}, "density_of_states": {"bin_width_cm-1": 200, "percent_of_modes": [58, 3, 19, 0, 10, 0, 0, 0, 0, 0, 10]}, "mean_frequency_cm-1": 441, "mean_frequency_by_element_cm-1": {"Ba": 85, "C": 748, "N": 536, "S": 217}, "debye_temperature_of_the_mean_frequency_K": 847, "widest_gap_cm-1": 1277, "branch_groups": [{"branches": 26, "range_cm-1": [0, 234], "kinetic_energy_percent": {"S": 38, "N": 27, "Ba": 23, "C": 12}}, {"branches": 8, "range_cm-1": [483, 504], "kinetic_energy_percent": {"C": 71, "N": 23}}, {"branches": 4, "range_cm-1": [805, 808], "kinetic_energy_percent": {"S": 42, "N": 39, "C": 19}}, {"branches": 4, "range_cm-1": [2085, 2130], "kinetic_energy_percent": {"C": 61, "N": 38}}], "zero_point_energy_meV_per_atom": 82.1, "vibrational_free_energy_meV_per_atom": {"50 K": 81, "100 K": 77, "200 K": 59, "298 K": 32, "600 K": -83, "1000 K": -288}, "vibrational_entropy_J_per_K_mol_atoms": {"50 K": 5.1, "100 K": 12.0, "200 K": 22.0, "298 K": 29.1, "600 K": 43.3, "1000 K": 54.8}, "isochoric_heat_capacity_J_per_K_mol_atoms": {"50 K": 7.5, "100 K": 12.3, "200 K": 16.5, "298 K": 18.8, "600 K": 21.7, "1000 K": 23.2}, "isochoric_specific_heat_at_298_K_J_per_g_K": 0.518, "mean_on_site_force_constant_N_per_m": {"Ba": 77, "C": 750, "N": 577, "S": 221}, "rms_displacement_along_one_axis_at_298_K_Å": {"Ba": 0.133, "C": 0.156, "N": 0.169, "S": 0.228}, "rms_displacement_along_one_axis_at_0_K_Å": {"Ba": 0.044, "C": 0.071, "N": 0.08, "S": 0.079}, "rms_displacement_by_axis_at_298_K_Å": {"Ba": {"a": 0.139, "b": 0.126, "c": 0.134}, "C": {"a": 0.162, "b": 0.142, "c": 0.164}, "N": {"a": 0.196, "b": 0.152, "c": 0.155}, "S": {"a": 0.162, "b": 0.179, "c": 0.311}}}, "ground_state": {"method": "r²SCAN", "program": "dft", "energy_above_hull_meV_per_atom": 135, "magnetic_order": "none"}, "notes_on_the_results": {"notes": ["The zone's boundary is listed only where a wave doubles the cell. The softest mode there has 68% of its kinetic energy on Ba and 22% on S, and moves the atoms mostly along a. Ba moves furthest."]}, "run_times": {"this_property": ["r²SCAN single point, 23 runs (14 atoms, 4×4×4 k-mesh): 19 to 30 s each on 4 vCPUs (AMD EPYC), summing to 9.7 min.", "r²SCAN single point, 75 runs (28 atoms, 32 k-points): 9 to 33 s each on 16 vCPUs, summing to 18 min.", "r²SCAN DFPT permittivity and Born charges with their ground state (14 atoms, 36 k-points, further k-points of its own for the field's response): 9 s on 16 vCPUs (AMD EPYC).", "phonopy, phonon spectrum and thermal properties from given force constants (14 atoms): 4 s on 4 vCPUs (AMD EPYC).", "phonopy, phonon density of states from given force constants (14 atoms): 2 s on 4 vCPUs (AMD EPYC).", "phonopy, phonon dispersion from given force constants (14 atoms): 2 s on 4 vCPUs (AMD EPYC).", "Together these used 5.4 vCPU-hours."]}}